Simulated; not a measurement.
{"formula": "NbN", "space_group": "P6_3/mmc", "property": "relaxed structure and formation energy", "method": {"name": "r²SCAN", "program": "dft", "known_error": "On compounds other than oxides and halides in our tests, it missed measured formation enthalpies by 0.06 eV per atom and volumes by 1.6% on average. Its competing phases and elements may have used any of our builds. Put on one zero, their energies agreed within 0.13 meV per atom in nine of ten, but about one magnetic run in fifty ended in another state."}, "notes": ["A learned potential took the relaxation's first steps, and DFT finished it. No distortion of lower symmetry was looked for, except any that an order of spins or orbitals brings, so the crystal may be unstable against one.", "The hull is built from a list of measured and predicted phases of these elements, in the same method. Most of those were relaxed by a learned potential and then loosely by DFT, which in a few left the potential's cell as it was.", "In our tests the cohesive energies of 22 transition metals missed by 0.4 eV per atom on average, and a compound carries its elements' errors in proportion.", "The states at the Fermi level are averaged over about 0.1 eV.", "A label such as N1 counts that element's sites, in the structure's order.", "A crystal with this formula and space group has been made, but this one began from another, predicted structure, and needn't have the same arrangement of atoms.", "The formation energy is relative to bcc Nb and N₂ molecules."], "caution": "Some of these results are doubtful; see the notes after them.", "values": {"formation_energy_eV_per_atom": -1.334, "energy_above_hull_meV_per_atom": 0, "cohesive_energy_eV_per_atom": 6.94, "band_gap_eV": 0.0, "states_at_fermi_level_per_eV_per_atom": 0.13, "unenhanced_sommerfeld_coefficient_mJ_per_K2_per_mol_of_atoms": 0.3, "density_g_per_cm3": 8.25, "volume_Å3_per_atom": 10.76, "magnetic_order": "none", "dimensions_of_bonding": 3, "is_polar": false, "nearest_neighbours_Å": {"Nb–N": 2.21}, "neighbours": {"Nb": "6 N (3 at 2.21 and 3 at 2.23 Å) and 10 Nb (1 at 2.86, 6 at 2.96 and 3 at 3.28 Å) [NbN₆ trigonal prism]", "N1": "6 Nb at 2.21 Å", "N2": "6 Nb at 2.23 Å"}, "lowest_mixture_of_other_formulas": [{"formula": "Nb5N6", "space_group": "P6_3/mcm", "share_of_atoms": 0.786, "formation_energy_eV_per_atom": -1.285, "structure_is_from": "the Materials Project"}, {"formula": "Nb2N", "space_group": "P-31m", "share_of_atoms": 0.214, "formation_energy_eV_per_atom": -1.052, "structure_is_from": "the Materials Project"}], "energy_above_that_mixture_meV_per_atom": -99}, "measured": ["Measured on NbN (phase not stated): Sommerfeld coefficient 1.3 mJ/(K²·mol of atoms) (low-temperature specific heat).", "Measured on NbN (Fm-3m): band gap 0 eV (a metal, no gap).", "Measured on NbN (NaCl type, Fm-3m): cohesive energy 7.49 eV per atom.", "Measured on NbN (phase not stated): cohesive energy 347 kcal/mol.", "Measured on NbN (hexagonal): density 8.4 g/cm³.", "Measured on NbN (δ, cubic, Fm-3m): density 8.3 g/cm³.", "Measured on NbN (fcc, Fm-3m): density 8.4 g/cm³ (298 K).", "Measured on NbN (phase not stated): formation enthalpy -235.9 kJ/mol (298 K).", "Measured on NbN (phase not stated): formation enthalpy -59 kcal/mol (298 K).", "Measured on NbN (phase not stated): formation enthalpy -246.86 kJ/mol (298 K).", "Measured on NbN (Fm-3m): volume 10.47 Å³/atom (diffraction).", "Measured on NbN (Fm-3m): volume 10.57 Å³/atom (diffraction).", "Measured on NbN (Fm-3m): volume 10.50 Å³/atom (diffraction)."], "structure": {"cell": {"a": 2.964, "c": 11.308}, "sites": [["Nb", "4f", "1/3", "2/3", 0.1236], ["N", "2a", 0, 0, 0], ["N", "2b", 0, 0, 0.25]], "relaxed_in": "r²SCAN", "before_relaxation": {"source": "a calculated one from the Open Quantum Materials Database", "space_group": "P6_3/mmc", "cell": {"a": 2.979, "c": 11.354}, "sites": [["Nb", "4f", "1/3", "2/3", 0.1234], ["N", "2a", 0, 0, 0], ["N", "2b", 0, 0, 0.25]]}}, "notes_on_the_results": {"notes": ["Through its 6 N, Nb shares a face with 1 Nb, edges with 9 Nb, and corners with 9 Nb (Nb–N–Nb 135 to 180°).", "Another structure of this formula, one built by analogy with a form of TaN, in space group P-62m, lies 4 meV per atom below the crystal, which counts as a tie, and its volume is about 7% larger.", "Another structure of this formula, one from the Materials Project in space group P-6m2, lies 2 meV per atom above the crystal, which counts as a tie, and has nearly the same volume.", "No lower state came from starting with parallel spins.", "It has no gap, as the valence and conduction bands overlap, by at least 0.69 eV."]}, "run_times": {"relaxation_and_ground_state": ["The learned potential PET-MAD, first guess at the structure, which DFT may not use (8 atoms): 11 s on 4 vCPUs (AMD EPYC).", "r²SCAN single point, 5 runs (8 atoms): from 6 s (576 k-points, light settings) to 10 s (576 k-points, spin-polarised, light settings) on 4 vCPUs (AMD EPYC), summing to 41 s.", "r²SCAN relaxation (8 atoms, 676 k-points, 5 steps): 13 s on 4 vCPUs (AMD EPYC).", "r²SCAN single point with band energies, 3 runs (8 atoms, 676 k-points): from 8 s (bands at 15 k-points) to 10 s (bands at 216 k-points) on 4 vCPUs (AMD EPYC), summing to 27 s.", "r²SCAN single point with band energies (8 atoms, 676 k-points, bands at 589 k-points): 8 s on 16 vCPUs (AMD EPYC).", "Together these used 8.3 vCPU-minutes."]}}